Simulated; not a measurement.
{"formula": "BaSr2CaSb2O", "space_group": "I4mm", "property": "Seebeck coefficient against doping and temperature", "of": {"carriers": "electrons"}, "method": {"name": "Boltzmann equation at a constant relaxation time, on r²SCAN's bands with spin–orbit coupling and without rVV10", "program": "The DFT code and BoltzTraP2 26.3.1", "known_error": "In our only tests with gaps over 1 eV in r²SCAN, on three oxides and TiCoSb, whose gaps reach 2.2 eV, it fell short of all 14 measured coefficients, typically by a third. Our checks add no k-points between the lines that a note describes, so a value can occasionally be off by several times what they show, above all where many bands cross near an edge, as in a supercell."}, "notes": ["Each mass is that of one parabolic band with as many electrons and the same conductivity or Seebeck coefficient.", "The values without an axis are for grains of all orientations side by side.", "While one sign of carrier conducts, the coefficient depends on how the relaxation time changes with energy, and not on its length. The second set of values has scattering in proportion to the density of states, which in doped crystals missed measurements by more, nearly always falling short, and sometimes had the wrong sign.", "The highest power factor is sought among the dopings of 10¹⁷ to 10²¹ per cm³ that give the coefficient the carriers' own sign, and leave the Fermi level within 0.5 eV of the gap.", "Doping only moves the Fermi level in the static crystal's bands, which is crude at 10²¹ per cm³. Phonon drag and polarons are left out, and whether the crystal can be so doped or so heated isn't calculated.", "The remaining notes are on the crystal's structure and ground state.", "The gap in r²SCAN+rVV10 is typically 20 to 30% too narrow, by our tests.", "With spin–orbit coupling a gap in r²SCAN+rVV10 is usually too narrow, so it needn't be nearer the real one than the gap without."], "caution": "Some of these results are doubtful; see the notes after them.", "structure": {"cell": {"a": 4.958, "c": 17.539}, "sites": [["Ba", "2a", 0, 0, 0], ["Sr", "4b", 0, 0.5, 0.182], ["Ca", "2a", 0, 0, 0.336], ["Sb", "2a", 0, 0, 0.5421], ["Sb", "2a", 0, 0, 0.8123], ["O", "2a", 0, 0, 0.2039]], "relaxed_in": "r²SCAN+rVV10", "starting_structure": "a calculated one from the Open Quantum Materials Database"}, "values": {"net_doping_per_cm3": [1e+18, 1e+19, 1e+20, 1e+21], "seebeck_coefficient_microvolt_per_K": {"300 K": [-345, -163, -49, null], "600 K": [-440, -248, -95, null], "900 K": [-496, -305, -135, null]}, "seebeck_coefficient_with_scattering_by_density_of_states_microvolt_per_K": {"300 K": [-295, -117, -16, null], "600 K": [-381, -189, -40, null], "900 K": [-432, -238, -69, null]}, "seebeck_coefficient_by_axis_microvolt_per_K": {"a": {"300 K": [-345, -162, -49, null], "600 K": [-440, -248, -97, null], "900 K": [-497, -306, -138, null]}, "c": {"300 K": [-350, -167, -45, null], "600 K": [-439, -246, -75, null], "900 K": [-484, -288, -103, null]}}, "conductivity_over_relaxation_time_1e18_per_ohm_m_s": {"300 K": [0.1, 1.0, 7.9, null], "600 K": [0.093, 0.9, 7.4, null], "900 K": [0.082, 0.8, 6.8, null]}, "conductivity_over_relaxation_time_by_axis_1e18_per_ohm_m_s": {"a": {"300 K": [0.14, 1.4, 11, null], "600 K": [0.13, 1.2, 10, null], "900 K": [0.11, 1.1, 9.4, null]}, "c": {"300 K": [0.027, 0.27, 2.2, null], "600 K": [0.025, 0.24, 1.9, null], "900 K": [0.021, 0.2, 1.6, null]}}, "undoped_seebeck_coefficient_microvolt_per_K": {"600 K": -185, "900 K": -170}, "undoped_seebeck_coefficient_with_scattering_by_density_of_states_microvolt_per_K": {"600 K": -589, "900 K": -429}, "undoped_seebeck_coefficient_by_axis_microvolt_per_K": {"a": {"600 K": -142, "900 K": -143}, "c": {"600 K": -877, "900 K": -590}}, "undoped_conductivity_over_relaxation_time_1e18_per_ohm_m_s": {"600 K": 0.00015, "900 K": 0.0077}, "undoped_conductivity_over_relaxation_time_by_axis_1e18_per_ohm_m_s": {"a": {"600 K": 0.00021, "900 K": 0.011}, "c": {"600 K": 2.6e-05, "900 K": 0.0014}}, "undoped_carriers_of_each_sign_per_cm3": {"600 K": 980000000000000.0, "900 K": 6e+16}, "fermi_level_above_the_conduction_band_bottom_eV": {"300 K": [-0.04, 0.04, 0.21, null], "600 K": [-0.14, -0.01, 0.19, null], "900 K": [-0.26, -0.07, 0.16, null]}, "conductivity_mass_in_electron_masses": {"300 K": [0.27, 0.28, 0.36, null], "600 K": [0.3, 0.31, 0.38, null], "900 K": [0.35, 0.35, 0.42, null]}, "seebeck_mass_in_electron_masses": {"300 K": [0.31, 0.32, 0.35, null], "600 K": [0.33, 0.33, 0.36, null], "900 K": [0.35, 0.35, 0.38, null]}, "highest_power_factor_over_relaxation_time_1e10_W_per_m_K2_s": {"300 K": 2.7, "600 K": 7.2, "900 K": 12}, "doping_at_that_power_factor_per_cm3": {"300 K": 2e+19, "600 K": 4e+19, "900 K": 8e+19}, "seebeck_coefficient_at_that_power_factor_microvolt_per_K": {"300 K": -134, "600 K": -142, "900 K": -147}, "gap_of_these_bands_eV": 1.04}, "ground_state": {"method": "r²SCAN+rVV10", "program": "dft", "energy_above_hull_meV_per_atom": 80, "magnetic_order": "none"}, "notes_on_the_results": {"notes": ["The bands have a gap of 1.04 eV, against a gap of 1.23 eV without spin–orbit coupling.", "Within 0.3 eV of their bottom, the conduction bands have minima at the zone-boundary point k = (0, 0, 1) (one valley). Here k is in the reciprocal axes of the conventional cell. Valleys with a barrier of under 15 meV between them count as one. Where two bands cross, the interpolation can make the crossing look like a valley.", "The sums count the calculated bands' states within 1.2 eV of the band edges, with BoltzTraP2's limit on the Fermi function's argument (fd._FD_XMAX) set to 60. For the second set, our script finds the mean squared velocity at each energy in bins of 0.005 meV, on up to eight randomly shifted k-meshes.", "BoltzTraP2 interpolated the bands from 162 k-points that symmetry leaves distinct, and misses further points near the edges by about 1 meV. The crystal's lattice planes lie up to 8.8 Å apart, so each k-point near a band edge was put on a line of 12 across the zone, at right angles to those planes. As a check, the sums were repeated with lines of half as many, and with a Fourier series that is smoother from one line to the next, each time with other random shifts. That changes the given tables of Seebeck coefficients and conductivities by 1% or less, with a coefficient's size taken as at least 86 μV/K and at most 500.", "The undoped values hang on the gap, and the coefficient above all on the assumption that electrons and holes have the same relaxation time. At 600 and 900 K they hold only for a perfect crystal, since a real one's defects can outnumber so few carriers. At 300 K so few carriers cross the gap that they aren't given.", "A null Seebeck coefficient at one doping is where the Fermi level would lie over 0.5 eV beyond the gap, which wasn't calculated."]}, "run_times": {"this_property": ["r²SCAN single point, 2 runs (7 atoms): 9 s (75 k-points) and 12 s (243 k-points) on 4 vCPUs (AMD EPYC).", "r²SCAN single point with band energies, 6 runs (7 atoms, 75 k-points): from 7 s (bands at 6 k-points) to 14 s (bands at 50 k-points) on 4 vCPUs (AMD EPYC), summing to 57 s.", "r²SCAN+SOC single point with band energies, 3 runs (7 atoms, 75 k-points): from 16 s (bands at 28 k-points) to 34 s (bands at 30 k-points) on 16 vCPUs (Intel Xeon), summing to 75 s.", "r²SCAN+SOC single point with band energies (7 atoms, 75 k-points, bands at 91 k-points): 77 s on 4 vCPUs (Intel Xeon).", "BoltzTraP2, band interpolation and Boltzmann transport, 3 runs (7 atoms, 18 bands): from 18 s (108 irreducible k-points) to 21 s (162 irreducible k-points) on 4 vCPUs (AMD EPYC), summing to 58 s.", "BoltzTraP2, band interpolation and search for valleys (7 atoms, 18 bands, 77 irreducible k-points): 4 s on 4 vCPUs (Intel Xeon).", "Together these used 34 vCPU-minutes."]}}